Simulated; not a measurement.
{"formula": "AgBS2", "space_group": "R3c", "property": "piezoelectric response", "method": {"name": "r²SCAN, from the Berry phases and stresses of strained cells, the Born charges and the vibrations at Γ, at 0 K", "program": "dft", "known_error": "In our tests of r²SCAN on three crystals like wurtzite, d₃₃ was 2 to 20% from the measured one, and a soft crystal's coefficients, or those whose electrons' and atoms' parts largely cancel, can be much further off."}, "notes": ["The coefficients are the independent ones of one domain, in Voigt's notation, with x along a and y in the plane of a and b. e is for a held strain, and d for a free crystal.", "The remaining notes are on the crystal's structure and ground state.", "r²SCAN puts Cu's and Ag's filled d levels too high, so such a compound's gap is typically 0.6 to 1.1 eV too narrow, and can close."], "caution": "The crystal's structure or ground state is in some doubt; see the notes after the results.", "values": {"largest_longitudinal_e_C_per_m2": 0.12, "largest_longitudinal_d_pC_per_N": 10.0, "largest_shear_d_pC_per_N": 12.0, "size_of_hydrostatic_d_pC_per_N": 4.3, "largest_longitudinal_g_mV_m_per_N": 222, "largest_thickness_coupling_k2_percent": 1.2, "largest_shear_thickness_coupling_k2_percent": 2.2, "largest_clamped_film_e31f_C_per_m2": 0.18, "largest_harvesting_figure_GPa": 0.6, "e_C_per_m2": {"e15": 0.01, "e22": 0.11, "e31": -0.03, "e33": 0.12}, "d_pC_per_N": {"d15": 5.2, "d22": 4.1, "d31": -2.9, "d33": 10.0}, "elastic_constants_GPa": {"C11": 66.8, "C12": 36.3, "C13": 26.6, "C33": 27.1, "C44": 5.2, "C14": 2.5}}, "structure": {"cell": {"a": 15.517, "c": 7.322}, "sites": [["Ag", "18b", 0.0131, 0.4686, 0], ["B", "18b", 0.021, 0.1208, 0.6265], ["S", "18b", 0.0429, 0.2461, 0.6417], ["S", "18b", 0.131, 0.0229, 0.1217]], "relaxed_in": "r²SCAN", "starting_structure": "a guess, made by putting other elements into another crystal's structure, and relaxing or resizing it with learned potentials"}, "ground_state": {"method": "r²SCAN", "program": "dft", "energy_above_hull_meV_per_atom": 0, "magnetic_order": "none"}, "notes_on_the_results": {"notes": ["The longitudinal e is largest in size along c, at +0.12 C/m². Of that, −0.11 comes from the electrons with the atoms held, and +0.23 from the atoms' shifts, to which the vibration at 161 cm⁻¹ (78% S and 16% Ag, by kinetic energy) gives +0.19.", "A plate's most nearly longitudinal thickness vibration has a coupling k² of up to 1.2%, with the plate's normal along c. Along it, the static permittivity with the cell held is 5.0, and the stiffness against stretching is 27 GPa. A shear thickness vibration's k² is up to 2.2%, with the normal along (x, y, z) = (0.00, −0.58, 0.82). Its motion is along (x, y, z) = (0.00, 0.61, 0.79), with an e of 0.09 C/m² in size and a stiffness at zero field of 7.6 GPa. The static permittivity along that normal is 5.8.", "In a film that its substrate holds in the plane, the transverse coefficient e₃₁,f, which is the charge on its faces for a stretch in the plane, is up to 0.18 C/m² in size, with the film's normal along (x, y, z) = (0.00, 1.00, 0.01). With that normal, e₃₁,f is −0.18 C/m² for a stretch along (x, y, z) = (1.00, 0.00, 0.00), against −0.05 for one across that. Of the −0.18, +0.26 comes from the electrons with the atoms held, and −0.44 from the atoms' shifts, to which the vibration at 854 cm⁻¹ (83% B and 17% S, by kinetic energy) gives −0.23. The harvesting figure e₃₁,f²/ε is up to 0.6 GPa, with the normal along (x, y, z) = (0.00, 0.66, 0.75), where e₃₁,f is 0.17 C/m² in size and the film's relative permittivity is 6.0.", "In size, the largest longitudinal d is 10.0 pC/N, along c. The largest voltage coefficient g of a plate with electrodes on its faces, which is d over the free crystal's permittivity, both along its normal, is 222 mV m/N, along c. The largest shear coefficient of any cut is 12.0 pC/N in size, with the field along (x, y, z) = (0.00, −0.73, 0.69), and the shear in a plane that contains the field. The hydrostatic coefficient, which is the polarisation that an equal pressure on all sides gives, is 4.3 pC/N in size. For a field along the polar axis, in whichever sense gives the larger result, the least of the three principal strain coefficients is −2.9 pC/N.", "The remaining notes are on the crystal's structure and ground state.", "Only estimates put some other structures of this formula higher, so one may still be lower. They rest partly on stored DFT results in the DFT code's r²SCAN+rVV10, shifted by a fit to the scale of the DFT code's r²SCAN, and partly on a structure that a learned potential relaxed, and DFT didn't."]}, "run_times": {"this_property": ["r²SCAN DFPT Γ-point phonons, permittivity and Born charges with their ground state (24 atoms, 32 k-points, further k-points of its own for the field's response): 95 s on 16 vCPUs (AMD EPYC).", "r²SCAN single point with Berry-phase polarisation (24 atoms, 4×4×4 k-mesh): 1.9 min on 4 vCPUs (AMD EPYC).", "r²SCAN single point with Berry-phase polarisation, 4 runs (24 atoms, 4×4×4 k-mesh): 36 to 64 s each on 16 vCPUs (AMD EPYC), summing to 3.5 min.", "Together these used 90 vCPU-minutes."]}}